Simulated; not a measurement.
{"formula": "V5S4", "space_group": "I4/m", "property": "surface energy and work function", "of": {"face": "(1 1 0)", "termination": "S, with V at 0.10 Å beneath it as cut"}, "method": {"name": "r²SCAN on a slab", "program": "dft", "known_error": "In our r²SCAN tests on four faces of Fe and Ni, work functions were 0.25 to 1.0 eV too low, and Fe's mean surface energy matched measurement; other magnets' are untested."}, "notes": ["The slab was started in the crystal's magnetic order, and no other was tried at the face.", "The surface stress is rough: in our test on one face of a metal, it went from 0.8 to 1.9 N/m with the mesh and the thickness.", "The moments are sizes, for each element's outermost atoms, however deep those lie. Each is within a sphere whose radius is about 0.4 of its atom's shortest bond, so a change in that bond at the face changes the value by that alone.", "The cut breaks 9.6 V–S (2.37 Å) and 9.6 V–V (3.01 Å) bonds per nm², for the two new faces together.", "The slab is bare and stoichiometric. A learned potential (PET-OMat) chose its cut and starting positions, from which r²SCAN relaxed it. A reconstruction may have been missed, and no other thickness was tried.", "The remaining notes are on the crystal's structure and ground state.", "r²SCAN can give a metal moments that are too large, or that the real one lacks, and can choose the wrong order."], "structure": {"cell": {"a": 9.061, "c": 3.248}, "sites": [["V", "2a", 0, 0, 0], ["V", "8h", 0.3017, 0.3798, 0], ["S", "8h", 0.0641, 0.2697, 0]], "relaxed_in": "r²SCAN", "starting_structure": "a measured one from the Crystallography Open Database", "slab": {"atoms": 36, "thickness_A": 12.8, "surface_cell": {"a": 3.25, "b": 12.81, "gamma": 90.0}}}, "values": {"surface_energy_J_per_m2": 0.68, "work_function_eV": 3.72, "tensile_surface_stress_averaged_over_directions_N_per_m": -0.8, "outer_atoms_move_out_from_slab_middle_A": {"S": 0.06}, "moment_within_spheres_of_topmost_atoms_μB": {"V": 1.58}, "their_moment_within_spheres_in_the_crystal_μB": {"V": 1.36}}, "ground_state": {"method": "r²SCAN", "program": "dft", "energy_above_hull_meV_per_atom": 96, "magnetic_order": "antiferromagnetic"}, "run_times": {"this_property": ["The learned potential PET-OMat, first guess at the structure, which DFT may not use (18 atoms): 10 s on 4 vCPUs (Intel Xeon).", "The learned potential PET-OMat, screening and relaxations of candidate slabs, 4 runs: from 62 s (at most 141 atoms, 3 faces) to 2.1 min (at most 96 atoms, 11 faces) on 16 vCPUs, summing to 6.1 min.", "r²SCAN relaxation in a fixed cell (36 atoms, 36 k-points, spin-polarised, cell with vacuum, 3 steps): 3.8 min on 16 vCPUs (AMD EPYC).", "r²SCAN relaxation in a fixed cell (36 atoms, 48 k-points, spin-polarised, cell with vacuum, 10 steps): 44 min on 32 vCPUs (AMD EPYC).", "r²SCAN single point, 4 runs (spin-polarised): from 52 s (18 atoms, 935 k-points) to 14 min (36 atoms, 102 k-points, cell with vacuum) on 16 vCPUs (AMD EPYC), summing to 21 min.", "r²SCAN relaxation in a fixed cell, with its SCF unconverged (36 atoms, 48 k-points, spin-polarised, cell with vacuum): 36 min on 16 vCPUs (AMD EPYC).", "r²SCAN relaxation in a fixed cell, with its SCF unconverged, 2 runs (72 atoms, 24 k-points, spin-polarised, cell with vacuum): 54 min to 1.8 h each on 32 vCPUs.", "r²SCAN relaxation in a fixed cell, out of memory (72 atoms, 24 k-points, spin-polarised, cell with vacuum): 6 s on 32 vCPUs (Intel Xeon).", "Together these used 129 vCPU-hours.", "These runs were for 3 cuts of its faces together."]}}